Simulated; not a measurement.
{"formula": "ThNBr", "space_group": "P4/nmm", "property": "point defect", "of": {"defect": "Br vacancy"}, "method": {"name": "HSE06 supercell at one k-point, with the atoms held where r²SCAN+rVV10 left them after a search in PBEsol, and corrected for its size", "program": "VASP 6.6.1, with our DFT code for the band gap and the permittivities, and pydefect 0.10.1 for the correction", "known_error": "Seven anion vacancies' levels were 0.5 eV from measured ones on average."}, "notes": ["Charges from +1 to −1 were calculated, in a supercell of 48 atoms whose images lie 11.2 Å apart. There, at one mean-value k-point, away from Γ, VASP relaxed five defect structures with PBEsol, and then, with r²SCAN+rVV10, the best at each charge that the defect held. A relaxation stops, often at its first step in the second functional, once it is predicted to gain under 4 meV more in the first or 8 meV in the second, and that gain is counted. One that runs out of steps may have up to 50 meV left. The size correction (after Kumagai and Oba) uses a static permittivity of 11 to 25 by axis.", "VASP then ran HSE06 on three of the defect's structures and on the perfect cell, with the atoms held. Those are the states that were stable in r²SCAN or might become so, and the hybrid hasn't tested any other charge. The valence-band top is the perfect cell's highest level, moved by r²SCAN's step from its k-point to the true top, and the gap of 3.6 eV is HSE06's by our DFT code. These values leave out spin–orbit coupling, which hardly changes the ground state's gap.", "The remaining notes are on the crystal's structure and ground state.", "The gap in r²SCAN+rVV10 is typically 20 to 30% too narrow, by our tests."], "caution": "Some of these results are doubtful; see the notes after them.", "structure": {"origin_choice": 2, "cell": {"a": 4.093, "c": 7.585}, "sites": [["Th", "2c", 0.25, 0.25, 0.1514], ["N", "2a", 0.75, 0.25, 0], ["Br", "2c", 0.25, 0.25, 0.6334]], "relaxed_in": "r²SCAN+rVV10", "starting_structure": "a calculated one from the Materials Project"}, "values": {"host_band_gap_eV": 3.63, "stable_charges": [1, 0, -1], "further_charges_may_be_stable": true, "transition_levels": [{"charges": "+1/0", "above_valence_band_eV": 2.93, "below_conduction_band_eV": 0.7}, {"charges": "0/-1", "above_valence_band_eV": 3.59, "below_conduction_band_eV": 0.04}]}, "ground_state": {"method": "r²SCAN+rVV10", "program": "our DFT code", "energy_above_hull_meV_per_atom": 0, "magnetic_order": "none"}, "notes_on_the_results": {"notes": ["As the Fermi level rises through the gap, the defect's charge goes from +1 to 0, then −1. (+1/0) lies 2.93 eV above the valence-band top and 0.70 eV below the conduction-band bottom. (0/−1) lies 3.59 eV above the valence-band top and 0.04 eV below the conduction-band bottom.", "Counting from the valence-band top, the study from r²SCAN+rVV10's energies, in the same gap, has (+1/0) at 2.76 eV; (0/−1) at 3.48 eV.", "At a charge of +1, its 6 nearest Th (at first 3.32 to 3.93 Å away) move about 0.05 Å outwards, its 4 nearest N (at first 3.45 Å away) move about 0.1 Å inwards, and its 4 nearest Br (at first 3.53 Å away) move about 0.15 Å inwards. At a charge of 0, with one unpaired electron and 65% of the atoms' spin on four Th, its 6 nearest Th (at first 3.32 to 3.93 Å away) move by under 0.05 Å on average, its 4 nearest N (at first 3.45 Å away) move by under 0.05 Å on average, and its 4 nearest Br (at first 3.53 Å away) move about 0.1 Å inwards. At a charge of −1, its 6 nearest Th (at first 3.32 to 3.93 Å away) move about 0.05 Å inwards, its 4 nearest N (at first 3.45 Å away) move about 0.05 Å outwards, and its 4 nearest Br (at first 3.53 Å away) move about 0.1 Å inwards.", "Much of the conduction-band bottom lies on Th, whose 5f levels r²SCAN+rVV10 misplaces, so the defect's levels are less sure than usual.", "The study in r²SCAN has these doubts, which the hybrid hasn't tested. With the Fermi level at the valence-band top, N on Br's site and a distant vacancy of N together cost 2.2 eV less, so there this vacancy may turn into such a pair.", "The level (0/−1) lies so near the conduction-band bottom that the charge −1 may not be stable. HSE06 often makes so wide a gap too narrow, by a few tenths of an eV or, in the widest, by over 2 eV, so levels may lie further from one edge or both than is given, and one just inside the true gap may be missed.", "The remaining notes are on the crystal's structure and ground state.", "The crystal's strongest bonds, judged by their lengths, formed layers before its relaxation, and now form a three-dimensional network."]}, "run_times": {"this_property": ["Our DFT code, r²SCAN single point, 2 runs (6 atoms): 5 s (64 k-points) and 7 s (294 k-points) on 4 vCPUs (AMD EPYC).", "Our DFT code, r²SCAN single point with band energies, 2 runs (6 atoms, 64 k-points): 6 s (bands at 10 k-points) and 8 s (bands at 67 k-points) on 4 vCPUs (AMD EPYC).", "Our DFT code, HSE06 single point with band energies (6 atoms, 64 k-points, bands at 1 k-point): 24 s on 16 vCPUs (AMD EPYC).", "Our DFT code, r²SCAN single point with band energies (6 atoms, 144 k-points, bands at 4 k-points): 8 s on 4 vCPUs (AMD EPYC).", "Our DFT code, r²SCAN DFPT Γ-point phonons, permittivity and Born charges with their ground state (6 atoms, 64 k-points, further k-points of its own for the field's response): 33 s on 4 vCPUs (AMD EPYC).", "pydefect, finite-size charge corrections, 7 runs: 2 to 3 s each on 4 vCPUs (AMD EPYC), summing to 15 s.", "Its runs, timed or not, include those on the perfect crystal, and the semilocal search for the defect's structures."]}}